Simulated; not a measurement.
{"material": "amorphous Al₆₇Si₃₃ oxide", "family": "silicate glasses and oxynitrides", "design": {"base": "Al", "second": "Si", "second_percent": 33, "third": null, "third_percent": 0, "fourth": null, "fourth_percent": 0, "nitrogen": 0}, "nominal_atomic_percent": {"Al": 25.14, "O": 62.48, "Si": 12.38}, "method": "One cell of this glass, which learned potentials quenched from the melt and DFT then relaxed. One cell's values scatter about the glass's. Springs kept the hot anions from pairing. So fast a quench leaves more disorder than a real glass has, and the composition may really crystallise or unmix. VASP then calculated the cells in r²SCAN+rVV10 at one k-point, without spin. A cell counts as relaxed if no force is over 0.15 eV/Å. A learned potential proposes how the ions follow a strain or a field, and directions in which it slides are pinned. That can leave one cell's modulus a fifth too high. The moduli are Voigt's averages, an upper bound. Neighbours are counted within 1.32 times the cation's usual distance to its three nearest anions, and their means are over the cations. The mean bond length averages each kind of bond's median. The formation energy is from the elements' crystals and molecules, whose runs had their own cutoff and k-meshes, with no correction. The electrons' responses are plain r²SCAN's. The spectrum is of independent electrons on a finer mesh, with the empty bands raised by HSE06's shift. Tauc's line is fitted where α is 30,000 to 200,000 per cm, and no gap is given where it ends well below the cells' lowest transitions. The index is at 633 nm, from ε∞ in a finite field, with that spectrum's dispersion.", "check_against_measurements": {"summary": "Against measurements on dense films and bulk glasses of oxides and oxynitrides, this method's mean error, and its root-mean-square error in a change, were: density 1% low and 5% (45 cases); Young's modulus 18% low and 21% (29 cases); index 1% high and 3% (34 cases); dielectric constant κ 3% low and 37% (76 cases); Tauc gap 13% low and 23% (31 cases, and 1 with no value). Over amorphous materials of all sorts, they were 1% high and 2% for 50 bond lengths, and 1% high and 13% for 53 coordination numbers. No formation energy or thermal conductivity was compared.", "properties": {"density": {"bar": "met", "least_change_taken_as_resolved": "12%"}, "Young's modulus": {"bar": "missed, with an error in a change of 21% (23% among films), against a bar of 11% and 64% for predicting no change", "least_change_taken_as_resolved": "26%"}, "refractive index": {"bar": "missed, with an error in a change of 4.1% among films, against a bar of 3.5% and 19% for predicting no change", "least_change_taken_as_resolved": "7%"}, "dielectric constant κ": {"bar": "missed, with an error in a change of 37% (45% among films), against a bar of 15% and 90% for predicting no change", "least_change_taken_as_resolved": "45%"}, "Tauc gap": {"bar": "missed, with an error in a change of 23%, against a bar of 9% and 39% for predicting no change", "least_change_taken_as_resolved": "26%"}, "mean bond length": {"bar": "missed, with an error in a change of 2.7% among films, against a bar of 2% and 22% for predicting no change", "least_change_taken_as_resolved": "4%"}, "mean coordination number": {"bar": "missed, with an error in a change of 13% (15% among films), against a bar of 10% and 69% for predicting no change", "least_change_taken_as_resolved": "17%"}}}, "atoms_in_the_cell": {"Al": 26, "O": 63, "Si": 12}, "density_g_per_cm3": 2.843, "youngs_modulus_gpa": 92.261, "mean_coordination": 4.316, "mean_bond_length_angstrom": 1.754, "formation_energy_ev_per_atom": -3.094, "static_dielectric_constant": 7.887, "refractive_index": 1.606, "tauc_gap_ev": 5.983, "bulk_modulus_gpa": 74.621, "shear_modulus_gpa": 35.652, "electronic_dielectric_constant": 2.545, "hse06_gap_between_levels_at_gamma_ev": 5.592, "failures": [], "structure_from_the_learned_potential": {"cubic_cell_side_angstrom": 10.619, "positions_angstrom": {"Al": [[1.962, 0.193, 2.344], [0.116, 7.965, 3.208], [9.917, 10.476, 2.819], [1.076, 9.4, 5.33], [9.358, 5.686, 4.892], [7.636, 6.084, 6.914], [6.851, 3.436, 5.248], [5.895, 10.41, 9.399], [2.017, 3.965, 10.037], [6.3, 9.208, 6.967], [6.056, 7.962, 1.138], [7.833, 0.988, 7.291], [1.33, 6.892, 0.48], [0.28, 2.954, 1.88], [0.864, 8.555, 8.069], [5.015, 2.178, 6.78], [9.639, 4.395, 10.05], [8.155, 1.673, 10.353], [4.372, 5.326, 5.242], [3.707, 10.025, 7.348], [6.815, 3.806, 0.751], [1.996, 0.676, 9.534], [2.456, 1.497, 5.197], [8.52, 8.751, 5.471], [1.774, 6.41, 5.63], [3.57, 9.623, 0.283]], "O": [[7.976, 6.606, 8.52], [1.872, 4.751, 8.498], [1.564, 3.759, 2.716], [8.397, 0.637, 3.056], [8.001, 4.744, 5.687], [4.672, 8.386, 7.185], [9.614, 0.776, 10.494], [0.445, 1.264, 2.383], [6.78, 2.092, 6.408], [2.212, 0.248, 0.613], [0.845, 6.851, 7.111], [10.445, 9.576, 6.86], [2.863, 7.919, 0.147], [5.317, 9.265, 0.118], [9.281, 6.354, 3.252], [5.201, 3.717, 0.138], [7.18, 2.033, 1.23], [5.105, 1.11, 10.279], [9.198, 8.852, 9.432], [5.716, 0.695, 3.058], [7.535, 7.662, 0.336], [2.198, 9.174, 6.822], [3.34, 10.183, 9.086], [4.296, 6.475, 9.061], [6.729, 8.291, 5.419], [6.292, 8.421, 2.787], [3.112, 0.862, 3.669], [2.905, 2.464, 9.972], [1.035, 9.703, 3.404], [6.755, 8.85, 8.672], [0.757, 7.09, 9.412], [7.037, 2.863, 3.662], [8.174, 3.443, 10.126], [9.474, 9.065, 4.05], [0.423, 5.105, 5.011], [0.953, 0.617, 5.518], [9.759, 5.71, 0.606], [9.961, 4.948, 8.443], [0.45, 3.44, 0.109], [1.237, 1.2, 8.052], [10.069, 9.375, 1.37], [7.848, 10.029, 6.517], [7.392, 0.848, 9.026], [2.76, 5.409, 4.404], [5.866, 6.044, 6.926], [7.404, 5.11, 1.698], [9.46, 1.522, 7.074], [5.083, 3.721, 5.546], [3.632, 9.728, 2.121], [9.511, 3.829, 2.441], [5.45, 0.052, 7.589], [0.796, 9.739, 9.493], [4.829, 2.921, 8.293], [1.023, 7.718, 4.775], [4.588, 9.324, 4.514], [8.876, 7.048, 5.959], [4.982, 6.588, 1.023], [3.395, 6.198, 6.545], [3.679, 1.041, 6.336], [2.037, 3.115, 5.262], [2.568, 5.479, 0.277], [5.136, 6.557, 4.311], [1.015, 7.092, 2.092]], "Si": [[7.113, 1.519, 2.81], [3.815, 6.559, 10.602], [1.64, 4.238, 4.214], [4.563, 6.796, 7.525], [4.412, 10.439, 3.332], [7.866, 7.907, 9.434], [5.651, 8.048, 4.188], [0.163, 0.66, 7.003], [8.978, 5.307, 1.992], [0.686, 5.799, 8.341], [10.038, 9.832, 10.429], [4.579, 2.544, 9.825]]}}, "structure_relaxed_by_dft": {"cubic_cell_side_angstrom": 10.613, "positions_angstrom": {"Al": [[1.964, 0.201, 2.344], [0.139, 7.977, 3.211], [9.917, 10.477, 2.833], [1.081, 9.399, 5.33], [9.349, 5.681, 4.893], [7.649, 6.073, 6.928], [6.844, 3.439, 5.26], [5.889, 10.397, 9.395], [2.008, 3.954, 10.026], [6.3, 9.194, 6.965], [6.049, 7.951, 1.134], [7.822, 0.985, 7.291], [1.31, 6.885, 0.48], [0.279, 2.946, 1.866], [0.866, 8.555, 8.058], [5.005, 2.175, 6.775], [9.624, 4.389, 10.033], [8.148, 1.674, 10.352], [4.36, 5.314, 5.218], [3.709, 10.017, 7.343], [6.803, 3.803, 0.757], [1.997, 0.685, 9.529], [2.456, 1.503, 5.195], [8.521, 8.747, 5.47], [1.778, 6.405, 5.619], [3.562, 9.614, 0.276]], "O": [[7.997, 6.593, 8.532], [1.874, 4.739, 8.485], [1.568, 3.756, 2.69], [8.397, 0.639, 3.075], [8.0, 4.738, 5.696], [4.669, 8.38, 7.179], [9.611, 0.782, 10.497], [0.445, 1.265, 2.389], [6.77, 2.091, 6.41], [2.208, 0.25, 0.615], [0.854, 6.846, 7.1], [10.441, 9.579, 6.857], [2.847, 7.915, 0.146], [5.313, 9.251, 0.112], [9.266, 6.343, 3.254], [5.188, 3.715, 0.148], [7.182, 2.033, 1.237], [5.101, 1.102, 10.28], [9.198, 8.852, 9.437], [5.719, 0.692, 3.061], [7.534, 7.66, 0.348], [2.203, 9.173, 6.818], [3.34, 10.181, 9.081], [4.278, 6.471, 9.054], [6.73, 8.293, 5.407], [6.287, 8.421, 2.779], [3.116, 0.866, 3.67], [2.9, 2.455, 9.969], [1.049, 9.706, 3.414], [6.755, 8.833, 8.667], [0.752, 7.085, 9.401], [7.027, 2.869, 3.672], [8.153, 3.444, 10.122], [9.475, 9.061, 4.048], [0.422, 5.104, 4.996], [0.953, 0.626, 5.517], [9.753, 5.706, 0.594], [9.954, 4.931, 8.422], [0.437, 3.429, 0.096], [1.224, 1.215, 8.058], [10.078, 9.378, 1.38], [7.848, 10.019, 6.52], [7.391, 0.838, 9.027], [2.758, 5.411, 4.384], [5.882, 6.045, 6.937], [7.393, 5.112, 1.696], [9.443, 1.53, 7.053], [5.072, 3.717, 5.55], [3.633, 9.725, 2.114], [9.503, 3.821, 2.423], [5.45, 0.048, 7.584], [0.803, 9.735, 9.484], [4.821, 2.913, 8.292], [1.034, 7.72, 4.774], [4.58, 9.314, 4.512], [8.872, 7.046, 5.96], [4.972, 6.584, 1.021], [3.399, 6.19, 6.528], [3.673, 1.036, 6.334], [2.04, 3.122, 5.246], [2.548, 5.471, 0.268], [5.141, 6.548, 4.306], [1.008, 7.081, 2.095]], "Si": [[7.113, 1.525, 2.819], [3.798, 6.553, 10.597], [1.635, 4.24, 4.19], [4.566, 6.787, 7.518], [4.41, 10.435, 3.329], [7.872, 7.9, 9.437], [5.649, 8.042, 4.183], [0.157, 0.672, 7.001], [8.97, 5.306, 1.988], [0.685, 5.792, 8.328], [10.046, 9.832, 10.429], [4.575, 2.539, 9.828]]}}, "run_times": ["melt and quench on the learned potential PET-MAD-S 1.6, 4 runs (96 to 101 atoms): 2,805 to 3,543 s each on 4 vCPUs (Intel Xeon).", "r²SCAN+rVV10 relaxation in VASP, 6 runs (96 to 104 atoms): 166 to 323 s each on 16 vCPUs (AMD EPYC, Intel Xeon).", "r²SCAN response to a field in VASP, 4 runs (96 to 104 atoms): 669 to 957 s each on 16 vCPUs (AMD EPYC, Intel Xeon).", "r²SCAN+rVV10 force constants in VASP, 4 runs (96 to 104 atoms): 346 to 507 s each on 16 vCPUs (AMD EPYC).", "r²SCAN+rVV10 elastic constants in VASP, 6 runs (96 to 104 atoms): 519 to 802 s each on 16 vCPUs (AMD EPYC, Intel Xeon).", "HSE06 levels in VASP, 4 runs (96 to 104 atoms): 107 to 150 s each on 16 vCPUs (AMD EPYC, Intel Xeon).", "r²SCAN optical spectrum in VASP, 4 runs (96 to 104 atoms): 304 to 625 s each on 16 vCPUs (AMD EPYC, Intel Xeon).", "r²SCAN response to a field in VASP (again, by damped steps, as the Born charges had missed their sum rule) (101 atoms): 939 s on 16 vCPUs (Intel Xeon).", "melt and quench on the learned potential PET-MAD-S 1.6 (with VASP's single points, to correct its pressure), 2 runs (104 atoms): 7,001 to 7,084 s each on 4 vCPUs (AMD EPYC)."]}